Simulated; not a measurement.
{"formula": "MgZn7Se8", "space_group": "F-43m", "property": "a dopant's or impurity's charge states, levels and formation energy", "of": {"defect": "C on Mg's site"}, "series": ["Guests on Mg's site in MgZn7Se8 (F-43m)", "C on Mg's site in different crystals"], "results": {"r²SCAN": {"method": {"name": "r²SCAN supercell at one k-point, searched from several starting structures in PBEsol, corrected for its size, and set against HSE06's band edges, with the energies of the states that are stable or nearly so from a larger supercell of 128 atoms", "program": "VASP 6.6.1 for the supercells and the alignment of the band edges, and our DFT code for the host's permittivities, gap in HSE06 and competing phases, with our own scripts for the search, the relaxations and the size correction", "known_error": "As it's run here, against 16 measured levels of s and p elements on a site (12 in Si or Ge), this method was 0.09 eV off on average, or 7% of the gap (34% at worst), where guessing mid-gap is 31% off. That passed our mark. It gave no value for 2 more. The tests of the method as it's run here weren't blind: the calculation, and our rules for which values count, were refined after results on those cases had been seen, though nothing was fitted to them. Formation energies were checked only for 8 interstitial 3d metals in Si, and were 0.43 eV (16%) from measured ones on average, and mostly too low.", "formation_energies": "They are VASP's, all raised by 0.02 eV, which is our DFT code's difference from it on single points at a charge of +1, each with its own elements. That is because VASP's PAW files here are lighter."}, "values": {"host_band_gap_in_HSE06_eV": 2.5, "stable_charges": [2, 1, 0], "further_charges_may_be_stable": true, "transition_levels": [{"charges": "+2/+1", "above_valence_band_eV": 0.86, "below_conduction_band_eV": 1.64}, {"charges": "+1/0", "above_valence_band_eV": 1.37, "below_conduction_band_eV": 1.13}], "formation_energy_with_fermi_level_at_valence_band_top_eV": {"+2": 2.69, "+1": 3.54, "0": 4.91}, "formation_energy_with_fermi_level_in_mid_gap_eV": 4.79, "growth_for_these_energies": {"favours_the_defect": "most", "chemical_potentials_from_elements_at_0_K_eV": {"C": 0.0, "Mg": -2.91}, "in_equilibrium_with": ["the phases into which the crystal would decompose, in its place", "elemental C", "solid MgSe₂ from the Materials Project", "solid MgSe from the Materials Project"]}, "unpaired_electrons": {"+2": 0, "+1": 1, "0": 0}}, "bader_charges": {"method": "Bader's partition of r²SCAN's density in our DFT code, on VASP's structures and spins, in units of e. They are usually much smaller than formal charges.", "by_the_cell's_charge": {"+2": {"guest": -0.41, "atom_that_it_replaces": 1.64, "nearest_neighbours": [{"element": "Se", "count": 4, "mean_charge": -0.32, "in_the_perfect_crystal": -1.04}]}, "+1": {"guest": -0.43, "atom_that_it_replaces": 1.64, "nearest_neighbours": [{"element": "Se", "count": 3, "mean_charge": -0.3, "in_the_perfect_crystal": -1.04}]}, "0": {"guest": -0.15, "atom_that_it_replaces": 1.64, "nearest_neighbours": [{"element": "Se", "count": 4, "mean_charge": -0.58, "in_the_perfect_crystal": -1.04}]}}}, "second_code": {"method": "Our DFT code repeated the stable states in r²SCAN as single points on VASP's structures and spins, with its own PAW files and its own energies of the elements. It then searched each for a lower electronic state, with the spin free and the atoms held. The structures, the band edges, any change in a larger supercell and any hydrogen-like estimate are taken from the first calculation, so those aren't checked.", "levels_above_valence_band": {"(+2/+1)": {"VASP_eV": 0.86, "dft_eV": 0.87, "difference_as_percent_of_the_gap": 0.6}, "(+1/0)": {"VASP_eV": 1.37, "dft_eV": 1.38, "difference_as_percent_of_the_gap": 0.5}}, "formation_energy_from_the_elements_in_mid_gap": {"VASP_eV": 7.68, "dft_eV": 7.7, "difference_as_percent": 0.3}, "search_by_charge": {"+2": "It found no state more than 0.05 eV lower.", "+1": "It found no state more than 0.05 eV lower.", "0": "It found no state more than 0.05 eV lower."}}, "g0w0": {"method": "Our DFT code ran G₀W₀ from r²SCAN, without spin–orbit coupling, on the host's own cell, with a k-mesh of 2×2×2, and on the defect's closed shells, with the supercell's 64 sites and one k-point. A closed shell's quasiparticle gives the level with the atoms held, and our own code corrects that for the cell's size, taking its charge as a point. VASP's energy of the relaxation that follows is added where an electron leaves, and subtracted where one arrives. A level that takes several electrons at once is the mean of its steps. These levels weren't converged in the cell's size or checked against measurements, and a d or f level can depend strongly on the functional from which G₀W₀ starts.", "host's_gap_eV": 2.88, "levels": {"(+2/+1)": {"r²SCAN's_level_as_percent_of_HSE06's_gap": 34, "G₀W₀'s_level_above_its_valence_band_eV": 1.23, "as_percent_of_its_gap": 43, "steps": [{"from_charge": 2, "to_charge": 1, "change_in_a_larger_supercell_eV": -0.07}]}, "(+1/0)": {"r²SCAN's_level_as_percent_of_HSE06's_gap": 55, "G₀W₀'s_level_above_its_valence_band_eV": 1.6, "as_percent_of_its_gap": 56, "steps": [{"from_charge": 0, "to_charge": 1, "change_in_a_larger_supercell_eV": -0.04}]}}}}, "HSE06": {"method": {"name": "HSE06 supercell at one k-point, with the atoms relaxed from where r²SCAN left them after a search in PBEsol, and corrected for its size, with r²SCAN's changes of energy in a larger supercell of 128 atoms", "program": "Our DFT code, after the semilocal runs in VASP 6.6.1, with our own scripts for the search, the relaxations and the size correction", "known_error": "As it's run here, against 18 measured levels of s and p elements on a site (13 in Si or Ge), this method was 0.08 eV off on average, or 9% of the gap (36% at worst), and mostly too high, where guessing mid-gap is 32% off. That passed our mark. The tests of the method as it's run here weren't blind: the calculation, and our rules for which values count, were refined after results on those cases had been seen, though nothing was fitted to them."}, "values": {"host_band_gap_eV": 2.5, "stable_charges": [2, 1, 0], "further_charges_may_be_stable": true, "transition_levels": [{"charges": "+2/+1", "above_valence_band_eV": 0.98, "below_conduction_band_eV": 1.51}, {"charges": "+1/0", "above_valence_band_eV": 1.67, "below_conduction_band_eV": 0.83}], "capture_of_a_carrier": {"charge_before": 2, "captures": "electron", "zero_phonon_line_eV": 1.51, "mean_phonon_energy_meV": 18, "huang_rhys_factor": 40.9, "classical_barrier_to_nonradiative_capture_eV": 0.2, "emission_peak_if_radiative_eV": 0.77, "emission_width_at_300_K_eV": 0.47}}}, "DD-RSH-CAM": {"method": {"name": "DD-RSH-CAM supercell at one k-point, with the atoms relaxed from where r²SCAN left them after a search in PBEsol, and corrected for its size, with r²SCAN's changes of energy in a larger supercell of 128 atoms", "program": "Our DFT code, after the semilocal runs in VASP 6.6.1, with our own scripts for the search, the relaxations and the size correction", "known_error": "As it's run here, against 16 measured levels of s and p elements on a site (13 in Si or Ge), this method was 0.10 eV off on average, or 10% of the gap (42% at worst), and mostly too high, where guessing mid-gap is 31% off. That passed our mark. It gave no value for 2 more. The tests of the method as it's run here weren't blind: the calculation, and our rules for which values count, were refined after results on those cases had been seen, though nothing was fitted to them."}, "values": {"host_band_gap_eV": 3.2, "stable_charges": [2, 1, 0], "further_charges_may_be_stable": true, "transition_levels": [{"charges": "+2/+1", "above_valence_band_eV": 1.29, "below_conduction_band_eV": 1.91}, {"charges": "+1/0", "above_valence_band_eV": 1.99, "below_conduction_band_eV": 1.21}]}}}, "formation_energy_from_the_elements_in_mid_gap": {"about": "The guest comes from its element at 0 K, and any atom that it replaces returns to its own, so no compound limits their chemical potentials. The Fermi level is in the middle of HSE06's gap, and each method has its own lowest charge there. The elements have r²SCAN's structures and magnetic orders in each method, but for weak moments and moves worth under 0.05 eV, and any change that r²SCAN found in a larger supercell is added in each. Unless it's noted otherwise, the r²SCAN and rev-vdW-DF2 values are VASP's, shifted by our DFT code's difference from it on single points in r²SCAN. The HSE06 value comes from the same code and supercells as its levels, with no dispersion forces. The rev-vdW-DF2 value comes from single points in VASP on r²SCAN's structures and spins, at each charge within 0.5 eV of the lowest in r²SCAN. HSE06's and rev-vdW-DF2's formation energies haven't been checked against measurements. The charge in mid-gap is +1 in r²SCAN, +1 in HSE06, 0 in rev-vdW-DF2.", "r²SCAN": {"program": "VASP, shifted towards our DFT code", "charge": 1, "energy_eV": 7.7}, "HSE06": {"program": "our DFT code", "charge": 1, "energy_eV": 7.57, "by_charge_with_fermi_level_at_valence_band_top_eV": {"+2": 5.34, "+1": 6.32, "0": 7.99}}, "rev-vdW-DF2": {"program": "VASP, shifted towards our DFT code", "charge": 0, "energy_eV": 7.07}, "agreement": {"on_the_sign": "they agree", "spread_eV": 0.63, "spread_as_percent_of_the_mean_size": 8}}, "explaining_quantities": {"about": "These are for the first supercell, and the charges that came out stable, except those whose energy is only an estimate. Each functional relaxes from the last one's structure, and stops once it's predicted to gain under 8 meV more (16 in r²SCAN, after its first step), so distances may be a few hundredths of an Å off its own minimum, or still the last one's. One k-point can split bonds that should be equal, by as much as 6% for a soft centre in a narrow gap, and so a splitting of that size doesn't show a real distortion. A guest's move off its site may be false too. Orbitals are Kohn–Sham ones at the supercell's one k-point, which misses the band edges, and count from that functional's own valence-band top with no correction for the cell's charge, so they aren't transition levels. The nearest atoms needn't all be bonded.", "host_band_edges_on_r²SCAN's_structure_with_the_mean_potentials_aligned": {"r²SCAN": {"valence_band_top_eV": 0.0, "conduction_band_bottom_eV": 1.95}, "HSE06": {"valence_band_top_eV": -0.34, "conduction_band_bottom_eV": 2.15}}, "host_static_permittivity_in_r²SCAN_principal_values": [9.2, 9.2, 9.2], "r²SCAN": {"moments_and_shares": "within VASP's atomic spheres", "nearest_atoms_of_the_replaced_atom_Å": {"Se": [2.52, 2.52, 2.52, 2.52]}, "by_charge": {"+2": {"nearest_atoms_Å": {"Se": [2.06, 2.05, 2.06, 2.06]}, "guest_off_its_site_Å": 0.0, "largest_move_of_a_host_atom_Å": 0.47, "the_cell's_moment_μB": 0, "highest_filled_orbital": {"eV": -0.18, "percent_on_the_guest": 0}, "lowest_empty_orbital": {"eV": 1.5, "percent_on_the_guest": 23}}, "+1": {"nearest_atoms_Å": {"Se": [1.98, 1.98, 1.98, 2.87]}, "guest_off_its_site_Å": 0.48, "largest_move_of_a_host_atom_Å": 0.44, "the_cell's_moment_μB": 1, "moment_on_the_guest_μB": 0.41, "highest_filled_orbital": {"eV": 0.53, "percent_on_the_guest": 31}, "lowest_empty_orbital": {"eV": 2.02, "percent_on_the_guest": 35}}, "0": {"nearest_atoms_Å": {"Se": [2.23, 2.32, 2.33, 2.34]}, "guest_off_its_site_Å": 0.01, "largest_move_of_a_host_atom_Å": 0.31, "the_cell's_moment_μB": 0, "highest_filled_orbital": {"eV": 0.88, "percent_on_the_guest": 19}, "lowest_empty_orbital": {"eV": 2.8, "percent_on_the_guest": 4}}}}, "HSE06": {"moments_and_shares": "Hirshfeld's and Voronoi's, in our DFT code", "nearest_atoms_of_the_replaced_atom_Å": {"Se": [2.52, 2.52, 2.52, 2.52]}, "by_charge": {"+2": {"nearest_atoms_Å": {"Se": [2.04, 2.04, 2.04, 2.04]}, "guest_off_its_site_Å": 0.01, "largest_move_of_a_host_atom_Å": 0.49, "the_cell's_moment_μB": 0, "highest_filled_orbital": {"eV": -0.21, "percent_on_the_guest": 0}, "lowest_empty_orbital": {"eV": 2.24, "percent_on_the_guest": 16}}, "+1": {"nearest_atoms_Å": {"Se": [1.95, 1.95, 1.95, 2.91]}, "guest_off_its_site_Å": 0.53, "largest_move_of_a_host_atom_Å": 0.46, "the_cell's_moment_μB": 1, "moment_on_the_guest_μB": 0.55, "highest_filled_orbital": {"eV": 0.52, "percent_on_the_guest": 31}, "lowest_empty_orbital": {"eV": 2.57, "percent_on_the_guest": 43}}, "0": {"nearest_atoms_Å": {"Se": [2.21, 2.31, 2.31, 2.32]}, "guest_off_its_site_Å": 0.02, "largest_move_of_a_host_atom_Å": 0.33, "the_cell's_moment_μB": 0, "highest_filled_orbital": {"eV": 1.05, "percent_on_the_guest": 16}, "lowest_empty_orbital": {"eV": 3.36, "percent_on_the_guest": 4}}}}, "DD-RSH-CAM": {"moments_and_shares": "Hirshfeld's and Voronoi's, in our DFT code", "nearest_atoms_of_the_replaced_atom_Å": {"Se": [2.51, 2.51, 2.51, 2.51]}, "by_charge": {"+2": {"nearest_atoms_Å": {"Se": [2.03, 2.03, 2.03, 2.03]}, "guest_off_its_site_Å": 0.01, "largest_move_of_a_host_atom_Å": 0.49, "the_cell's_moment_μB": 0, "highest_filled_orbital": {"eV": -0.2, "percent_on_the_guest": 0}, "lowest_empty_orbital": {"eV": 2.72, "percent_on_the_guest": 16}}, "+1": {"nearest_atoms_Å": {"Se": [1.94, 1.95, 1.95, 2.88]}, "guest_off_its_site_Å": 0.52, "largest_move_of_a_host_atom_Å": 0.46, "the_cell's_moment_μB": 1, "moment_on_the_guest_μB": 0.56, "highest_filled_orbital": {"eV": 0.5, "percent_on_the_guest": 28}, "lowest_empty_orbital": {"eV": 3.2, "percent_on_the_guest": 39}}, "0": {"nearest_atoms_Å": {"Se": [2.2, 2.29, 2.29, 2.3]}, "guest_off_its_site_Å": 0.02, "largest_move_of_a_host_atom_Å": 0.33, "the_cell's_moment_μB": 0, "highest_filled_orbital": {"eV": 1.16, "percent_on_the_guest": 16}, "lowest_empty_orbital": {"eV": 4.04, "percent_on_the_guest": 7}}}}}, "structure": {"host": {"relaxed_in": "r²SCAN", "relaxed_by": "our DFT code", "cell": {"a": 11.404}, "sites": [["Mg", "4a", 0, 0, 0], ["Zn", "4b", 0.5, 0.5, 0.5], ["Zn", "24g", 0.0001, 0.25, 0.25], ["Se", "16e", 0.128, 0.128, 0.128], ["Se", "16e", 0.6251, 0.6251, 0.6251]], "starting_structure": "an ordered model of a disordered alloy, made by putting other elements into a structure from the Materials Project or the Crystallography Open Database and relaxing it with the learned potential PET-OMat"}, "defect_in_r²SCAN": {"supercell_vectors_Å": [[0.0, 11.404, 0.0], [-11.404, 0.0, 0.0], [0.0, 0.0, 11.404]], "the_16_nearest_atoms_from_the_guest_by_charge_Å": {"+2": [["Se", 1.18, 1.19, 1.19], ["Se", -1.19, -1.18, 1.19], ["Se", 1.19, -1.19, -1.19], ["Se", -1.19, 1.19, -1.18], ["Zn", 0.08, 2.82, -2.81], ["Zn", 2.82, 2.82, -0.08], ["Zn", 2.82, 0.08, -2.82], ["Zn", -0.1, -2.83, -2.82], ["Zn", -2.83, -0.09, -2.82], ["Zn", 2.82, -0.1, 2.83], ["Zn", 2.82, -2.83, 0.1], ["Zn", -2.83, -2.82, -0.08], ["Zn", -0.1, 2.82, 2.83], ["Zn", -2.83, 2.82, 0.1], ["Zn", 0.08, -2.83, 2.83], ["Zn", -2.83, 0.08, 2.83]], "+1": [["Se", -1.0, -1.01, 1.38], ["Se", -1.02, 1.37, -1.01], ["Se", 1.37, -1.02, -1.01], ["Se", 1.65, 1.64, 1.67], ["Zn", 0.16, -2.59, -2.58], ["Zn", -2.6, 0.16, -2.58], ["Zn", -2.59, -2.59, 0.17], ["Zn", 0.38, 3.04, -2.5], ["Zn", 3.05, 0.36, -2.51], ["Zn", 3.05, -2.54, 0.38], ["Zn", -2.53, 0.37, 3.06], ["Zn", -2.54, 3.07, 0.39], ["Zn", 0.39, -2.54, 3.07], ["Se", -1.17, -1.17, -4.05], ["Se", -1.18, -4.06, -1.17], ["Se", -4.06, -1.19, -1.17]], "0": [["Se", -1.29, -1.28, 1.29], ["Se", -1.38, 1.31, -1.32], ["Se", 1.32, -1.38, -1.32], ["Se", 1.33, 1.33, 1.39], ["Zn", -0.03, 2.79, -2.78], ["Zn", 2.79, -0.03, -2.78], ["Zn", 2.79, 2.79, 0.03], ["Zn", -2.79, -2.8, -0.03], ["Zn", 0.03, -2.8, 2.8], ["Zn", -2.79, 0.03, 2.8], ["Zn", -2.83, 2.8, 0.01], ["Zn", 2.8, -2.83, 0.01], ["Zn", -0.01, 2.81, 2.83], ["Zn", 2.81, -0.01, 2.83], ["Zn", -0.01, -2.83, -2.81], ["Zn", -2.83, -0.01, -2.81]]}}}, "notes": {"on all the methods": ["Charges from +2 to 0 were calculated, in a supercell of 64 atoms whose images lie 11.4 Å apart. There, at one mean-value k-point, away from Γ, VASP relaxed 24 defect structures with PBEsol, and then, with r²SCAN, the best at each charge that the defect held. A relaxation stops, often at its first step in the second functional, once it is predicted to gain under 4 meV more in the first or 8 meV in the second (16 after its first step), and that gain is counted. One that runs out of steps may have up to 50 meV left. The size correction (after Kumagai and Oba) uses a static permittivity of 9.2. Of the structures in PBEsol, 12 began from random distortions, at charges of +2, +1 and 0. Where PBEsol left other forms near the best there, the lowest few were relaxed in r²SCAN too. That stage, with its finds carried to nearby charges, lowered the first supercell's own state by 0.15 eV at +1.", "No run was made at a negative charge, since the search stops where PBEsol shows no level of the defect's own for more electrons, so such a state isn't ruled out.", "Only the nearest neighbours are listed, so longer bonds may be left out.", "Every value leaves out spin–orbit coupling, which in r²SCAN narrows the host's gap by 0.12 eV (6%).", "The host was relaxed with its symmetry kept. On a coarser k-mesh that both codes took, VASP's gap with the supercell's PAW files differs from our DFT code's in HSE06 by −0.019 eV (−0.7%), and in DD-RSH-CAM by −0.023 eV (−0.7%).", "DD-RSH-CAM's share of exact exchange comes from the electronic permittivity in r²SCAN, and wasn't made self-consistent. Fitted to the screening in the random-phase approximation on r²SCAN's bands, its inverse range is 1.22 Å⁻¹.", "The search can still miss a lower structure. In 91 settled defects of a random sample, twelve further random starting structures at each charge that they held lowered the least energy at some Fermi level by over 0.1 eV in 11, in r²SCAN's first supercell. The median of those falls was 0.4 eV (17% of the gap), and the largest 1.9 eV. Counting unstable charges too, 27 of 424 states fell by over 0.1 eV. This record's values include no such further random structures.", "At a charge of +1, the stage with random starts replaced the search's earlier state, for a gain of under 0.5 eV. That earlier state didn't go on to any larger supercell or hybrid, where it could be the lower. ", "To scale any error here, 0.1 eV is 4% of this crystal's gap in HSE06. The tests and other runs of ours that the methods' notes cite mostly used earlier builds of the programs."], "on r²SCAN": ["Aligned by the mean electrostatic potential, HSE06's valence-band top lies 0.34 eV below r²SCAN's, and its conduction-band bottom 0.20 eV above r²SCAN's, whose gap is 1.95 eV with the supercell's settings. Unless it is said below, a deep level stays put while those edges move, so its depth changes by that edge's shift.", "With r²SCAN, VASP also relaxed the states that are stable or nearly so in a larger supercell, of 128 atoms whose images lie 16.1 Å apart, and corrected them likewise. That changed their energies by +0.14 eV at +2, +0.07 eV at +1 and +0.04 eV at 0. The results include those changes, while the structures and the relaxation that follows a capture are the first cell's. Any other charge takes the change of the nearest one that was repeated. Counting from the valence-band top, the first cell alone gave (+2/+1) at 0.93 eV; (+1/0) at 1.40 eV.", "At a charge of +2, it has 4 Se at 2.06 Å, where Mg had 4 Se at 2.53 Å. At a charge of +1, with one unpaired electron and 67% of the atoms' spin on one C, it has 3 Se at 1.98 Å, where Mg had 4 Se at 2.53 Å (of which 1 Se is now 2.87 Å away), and lies 0.5 Å off the site. At a charge of 0, it has 4 Se at 2.23 to 2.34 Å, where Mg had 4 Se at 2.53 Å.", "These energies put the crystal 8 meV per atom above its competing phases of other formulas, which is within the functional's error, so it is taken as level with them, which narrows the chemical potentials' range or fixes them.", "The atoms then move, by 5.6 amu^½ Å in mass-weighted distance, and give 0.51 eV to phonons, so the emission peaks at 0.86 eV. Of that relaxation, 0.08 eV is the correction for the cell's size, mostly for the ions' polarisation beyond it. The motion and its forces are only those within the cell. By the forces that set off that motion, the phonons' mean energy is 18 meV, and so the Huang–Rhys factor is 28. That makes the band 0.23 eV wide at half its height in the cold, and 0.39 eV at 300 K. The two states' parabolas cross 0.36 eV up, which is the classical barrier to capture without light. Any error in HSE06's gap passes into these energies. Stiff modes rule the phonons' mean energy, so the Huang–Rhys factor is a lower bound. In our tests of an earlier version of this method in GaN, emission peaks were 0.15 to 0.9 eV too low, or 4 to 26% of its gap.", "HSE06 often makes so wide a gap too narrow, by a few tenths of an eV or, in the widest, by over 2 eV, so levels may lie further from one edge or both than is given, and one just inside the true gap may be missed. The edges' error also passes into the formation energies of charged states, and of those with a shallow or localised carrier.", "The chemical potentials rest on energies at 0 K in r²SCAN, by our DFT code, of the elements, the host and any competing phases, each relaxed within its symmetry and searched for lower magnetic states in small cells. Those phases were picked from lists of known and predicted crystals by earlier calculations and learned potentials' estimates, so one may have been missed. Unmeasured cells that seem to be only the host with a little of the guest weren't counted."], "on HSE06": ["Our DFT code then relaxed the perfect cell and three of the defect's structures in HSE06, on the same lattice. The perfect cell's atoms hardly moved. The valence-band top and the gap of 2.50 eV are HSE06's by our DFT code for the crystal's own cell, whose atoms were relaxed likewise, but on a k-mesh and with its symmetry kept. That hardly changed the gap.", "At each structure's end our DFT code searched for a lower electronic state, with the net spin free. The atoms were held in that search, so it can miss a state that is lower only once they have moved. For the states that count it found none more than 0.03 eV lower.", "With r²SCAN, VASP also relaxed the states that are stable or nearly so in a larger supercell, of 128 atoms whose images lie 16.1 Å apart, and corrected them likewise. That changed their energies by +0.14 eV at +2, +0.07 eV at +1 and +0.04 eV at 0. HSE06 wasn't run in that cell, and its energies at those charges are given the same changes. Any other charge takes the change of the nearest one that was repeated.", "As the Fermi level rises through the gap, the defect's charge goes from +2 to +1, then 0. (+2/+1) lies 0.98 eV above the valence-band top and 1.51 eV below the conduction-band bottom. (+1/0) lies 1.67 eV above the valence-band top and 0.83 eV below the conduction-band bottom. No negative state was found to be stable in the gap.", "At a charge of +2, it has 4 Se at 2.04 Å, where Mg had 4 Se at 2.53 Å. At a charge of +1, with one unpaired electron and 55% of the atoms' spin on one C, it has 3 Se at 1.95 Å, where Mg had 4 Se at 2.53 Å (of which 1 Se is now 2.91 Å away), and lies 0.5 Å off the site. At a charge of 0, it has 4 Se at 2.21 to 2.32 Å, where Mg had 4 Se at 2.53 Å.", "The defect's own relaxation in HSE06 gained 0.02 eV at +2, 0.04 eV at +1 and 0.01 eV at 0.", "At a charge of +2 the defect can capture an electron from the conduction-band bottom, which frees 1.51 eV. The atoms then move, by 6.4 amu^½ Å in mass-weighted distance, and give 0.74 eV to phonons, so the emission peaks at 0.77 eV. Of that relaxation, 0.10 eV is the correction for the cell's size, mostly for the ions' polarisation beyond it. The motion and its forces are only those within the cell. By the forces that set off that motion, the phonons' mean energy is 18 meV, and so the Huang–Rhys factor is 41. That makes the band 0.27 eV wide at half its height in the cold, and 0.47 eV at 300 K. The two states' parabolas cross 0.20 eV up, which is the classical barrier to capture without light. Any error in HSE06's gap passes into these energies. Stiff modes rule the phonons' mean energy, so the Huang–Rhys factor is a lower bound. This hybrid's light, as it's calculated here, wasn't checked against measurement.", "HSE06 often makes so wide a gap too narrow, by a few tenths of an eV or, in the widest, by over 2 eV, so levels may lie further from one edge or both than is given, and one just inside the true gap may be missed."], "on DD-RSH-CAM": ["Our DFT code then relaxed the perfect cell and three of the defect's structures in DD-RSH-CAM, on the same lattice. The perfect cell's atoms moved by up to 0.01 Å, which gained 0.01 eV, and the defect's structures were given the same moves beforehand. The valence-band top and the gap of 3.20 eV are DD-RSH-CAM's by our DFT code for the crystal's own cell, whose atoms were relaxed likewise, but on a k-mesh and with its symmetry kept. That hardly changed the gap. DD-RSH-CAM's share of exact exchange falls from 100% at short range to 16% at long range, which is the inverse of the crystal's electronic permittivity, and is half way between at 0.4 Å.", "At each structure's end our DFT code searched for a lower electronic state, with the net spin free. The atoms were held in that search, so it can miss a state that is lower only once they have moved. For the states that count it found none more than 0.03 eV lower.", "With r²SCAN, VASP also relaxed the states that are stable or nearly so in a larger supercell, of 128 atoms whose images lie 16.1 Å apart, and corrected them likewise. That changed their energies by +0.14 eV at +2, +0.07 eV at +1 and +0.04 eV at 0. DD-RSH-CAM wasn't run in that cell, and its energies at those charges are given the same changes. Any other charge takes the change of the nearest one that was repeated.", "No negative state was found to be stable in the gap.", "That puts (+2/+1) 1.64 eV and (+1/0) 1.13 eV below HSE06's conduction-band bottom.", "At a charge of +2, it has 4 Se at 2.03 Å, where Mg had 4 Se at 2.52 Å. At a charge of +1, with one unpaired electron and 56% of the atoms' spin on one C, it has 3 Se at 1.94 Å, where Mg had 4 Se at 2.52 Å (of which 1 Se is now 2.88 Å away), and lies 0.5 Å off the site. At a charge of 0, it has 4 Se at 2.20 to 2.30 Å, where Mg had 4 Se at 2.52 Å.", "The defect's own relaxation in DD-RSH-CAM gained 0.02 eV at +2, 0.03 eV at +1 and 0.01 eV at 0.", "Of that relaxation, 0.10 eV is the correction for the cell's size, mostly for the ions' polarisation beyond it. The motion and its forces are only those within the cell. By the forces that set off that motion, the phonons' mean energy is 19 meV, and so the Huang–Rhys factor is 38. That makes the band 0.28 eV wide at half its height in the cold, and 0.46 eV at 300 K. The two states' parabolas cross 0.49 eV up, which is the classical barrier to capture without light. Any error in DD-RSH-CAM's gap passes into these energies. Stiff modes rule the phonons' mean energy, so the Huang–Rhys factor is a lower bound. This hybrid's light, as it's calculated here, wasn't checked against measurement."]}, "run_times": ["HSE06 single point, with a search for lower states, in our DFT code, 2 runs (64 atoms): 351 to 957 s each on 8 vCPUs (AMD EPYC, Intel Xeon).", "HSE06 relaxation, with a search for lower states, in our DFT code, 5 runs (64 atoms): 136 to 716 s each on 8 vCPUs (AMD EPYC, Intel Xeon).", "HSE06 band edges of the host in our DFT code, 2 runs (16 atoms): 51 to 56 s each on 16 vCPUs (AMD EPYC, Intel Xeon).", "HSE06 relaxation of the host's own cell in our DFT code (16 atoms): 105 s on 8 vCPUs (Intel Xeon).", "DD-RSH-CAM single point, with a search for lower states, in our DFT code, 2 runs (64 atoms): 1,074 to 1,507 s each on 8 vCPUs (Intel Xeon).", "DD-RSH-CAM relaxation, with a search for lower states, in our DFT code, 5 runs (64 atoms): 372 to 2,279 s each on 8 vCPUs (AMD EPYC, Intel Xeon).", "DD-RSH-CAM band edges of the host in our DFT code, 2 runs (16 atoms): 73 to 107 s each on 16 vCPUs (AMD EPYC).", "DD-RSH-CAM relaxation of the host's own cell in our DFT code (16 atoms): 224 s on 8 vCPUs (Intel Xeon).", "HSE06 single point of a reference in our DFT code, 2 runs (2 to 4 atoms): 15 to 16 s each on 8 vCPUs (AMD EPYC).", "r²SCAN single point, with a search for lower states, in our DFT code, 4 runs (64 atoms): 77 to 256 s each on 8 vCPUs (AMD EPYC, Intel Xeon).", "r²SCAN single point of a reference in our DFT code, 2 runs (2 to 4 atoms): 3 to 5 s each on 8 vCPUs (AMD EPYC).", "G₀W₀ of the host in our DFT code (16 atoms): 23 s on 16 vCPUs (AMD EPYC).", "G₀W₀ of a doped supercell in our DFT code, 2 runs (64 atoms): 93 to 110 s each on 16 vCPUs (AMD EPYC)."]}